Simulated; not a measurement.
{"formula": "SrSnO3", "space_group": "Imma", "property": "large polarons", "method": {"name": "r²SCAN, by Fröhlich's model and Feynman's solution of it, from the band masses, the Born charges and the vibrations at Γ", "program": "dft", "known_error": "In our tests on six simple semiconductors and halides, the electrons' coupling lay within 20% of the value that follows from measurements in five (listed by Devreese, arXiv:cond-mat/0004497) and was half of it in CuCl (whose measured phonon we took from memory), and holes, edges of d or f bands and compounds of Pb, Bi or Po weren't tested."}, "notes": ["Spin–orbit coupling is left out. Where the edge is made of the p, d or f levels of Sn, it can change a mass severalfold, and the other values change with the mass.", "Masses are in electron masses, at the polar phonons' energy from each band edge, and α is the Fröhlich coupling. The model leaves out short-range forces, which can trap a carrier whatever its α.", "Here k is in the reciprocal vectors of the cell that is given.", "The remaining notes are on the crystal's structure and ground state.", "The gap in r²SCAN is typically 20 to 30% too narrow, by our tests."], "values": {"electron_frohlich_coupling": 1.73, "electron_polaron_binding_meV": 105, "electron_polaron_mass_m_e": 0.46, "hole_frohlich_coupling": null, "hole_polaron_binding_meV": null, "hole_polaron_mass_m_e": null, "mean_longitudinal_polar_phonon_meV": 59}, "structure": {"cell": {"a": 5.717, "b": 8.05, "c": 5.763}, "sites": [["Sr", "4e", 0, 0.25, 0.4927], ["Sn", "4a", 0, 0, 0], ["O", "4e", 0, 0.25, 0.9267], ["O", "8g", 0.25, 0.0402, 0.25]], "relaxed_in": "r²SCAN", "starting_structure": "a calculated one from the Materials Project"}, "ground_state": {"method": "r²SCAN", "program": "dft", "energy_above_hull_meV_per_atom": 0, "magnetic_order": "none"}, "notes_on_the_results": {"notes": ["ε∞ is 3.97 and ε₀ is 17.0, and 1/ε∞ − 1/ε₀, as a mean over directions, is 0.192. The longitudinal polar modes that screen most lie between 36 and 92 meV.", "Electrons, at Γ: the conductivity mass is 0.33, and α uses ⟨√m⟩² = 0.33. Summed over the polar modes, α is 1.73, and with a mean phonon of 59 meV the length √(ħ/2mω) is 13.9 Å. The polaron is bound by 105 meV, and its mass is 0.46.", "Holes, at the zone-boundary point k = (0.5, 0, 0.5): the conductivity mass is 1.7, and α uses ⟨√m⟩² = 1.8. Summed over the polar modes, α is 4.04, and with a mean phonon of 59 meV the length √(ħ/2mω) is 6.0 Å. The polaron is bound by 252 meV, and its mass is 4.7. None of these numbers for the holes counts as a value, since in r²SCAN another valley, or a flat stretch of the band, lies within 0.05 eV of their edge, and the model leaves that out."]}, "run_times": {"this_property": ["r²SCAN DFPT Γ-point phonons, permittivity and Born charges with their ground state (10 atoms, 5×5×5 k-mesh, 6×6×6 k-mesh for the field's response in a reduced basis): 6.0 min on 16 vCPUs (AMD EPYC).", "r²SCAN single point with band energies, 4 runs (10 atoms, 4×4×4 k-mesh): from 6 s (bands at 19 k-points) to 18 s (bands at 105 k-points) on 4 vCPUs, summing to 39 s.", "Together these used 98 vCPU-minutes."]}}